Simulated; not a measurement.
{"formula": "Rb2PaNp3O12", "space_group": "P1", "property": "effective masses", "method": {"name": "r²SCAN without spin–orbit coupling or phonons, as the bare bands' conductivity masses, averaged over each edge's carriers at 300 K", "program": "The DFT code and BoltzTraP2 26.3.1"}, "notes": ["A carrier's mass is the harmonic mean over directions.", "The distance to the next band is the least at one k-point, among the states within 0.1 eV of the edge.", "A density-of-states mass is that of one band with both spins which would hold as many carriers.", "The moments are held in their order, which a real crystal may have lost at 300 K. Another order, even of nearly the same energy, can halve or double a heavy mass.", "Values are capped at 50 mₑ. A heavier mass is only rough, and the interpolation's noise can make it far too light.", "In reality an actinide's 5f bands are much changed by spin–orbit coupling and by correlation, which are left out, so the figures for any edge that is made of them are only a rough guide.", "Coordinates of k are in the reciprocal axes of the conventional cell.", "The remaining notes are on the crystal's structure and ground state.", "Few compounds of Pa have been made, so a missing competing phase is likelier than usual.", "A partly filled 5f shell has several states in r²SCAN, and a calculation can end in one that is up to 0.1 eV per atom above the lowest, with another gap and another ranking of the magnetic orders. An order of the 5f electrons can distort a crystal far more here than it really does: in our tests it strained a cubic one by 3.5%.", "The ground state's moments on neptunium are the spins alone, without the orbital moments that spin–orbit coupling brings. The real moments on neptunium, and their order, may be quite different, or they may vanish.", "r²SCAN puts the filled 5f levels of neptunium too high and the empty ones too low, so the real gap may be much wider than r²SCAN's, as it was by 1.5 to 2 eV in our tests of three dioxides.", "The ground state's two gaps alone don't show whether spin–orbit coupling has inverted the bands.", "With spin–orbit coupling a gap in r²SCAN is usually too narrow, unless the bands are inverted, so it needn't be nearer the real one than the gap without.", "r²SCAN can choose the wrong magnetic order, or give one to a crystal that really has none."], "caution": "Some of these results are doubtful; see the notes after them.", "values": {"electron_mass_mₑ": 6.4, "electron_masses_by_direction_mₑ": {"along [111]": 2.2, "at 15° from [1−1−1]": "over 50", "at 4° from [11−1]": "over 50"}, "electron_density_of_states_mass_mₑ": 8.9, "effective_density_of_conduction_states_at_300_K_per_cm3": 6.6e+20, "conduction_bottom_at": "zone-boundary point k = (0.5, −0.5, 0)", "distance_to_the_next_conduction_band_of_its_spin_eV": 0.03, "distance_to_the_conduction_bottom_of_the_other_spin_eV": 0.04, "hole_mass_mₑ": 16, "hole_masses_by_direction_mₑ": {"at 3° from [110]": 6.7, "at 15° from the normal to the ab plane": 28, "at 15° from [1−10]": "over 50"}, "hole_density_of_states_mass_mₑ": 7.1, "effective_density_of_valence_states_at_300_K_per_cm3": 4.7e+20, "valence_top_at": "zone-boundary point k = (0, 0.5, −0.5)", "distance_to_the_next_valence_band_of_its_spin_eV": 0.29, "distance_to_the_valence_top_of_the_other_spin_eV": 0.75}, "structure": {"cell": {"a": 7.931, "b": 7.932, "c": 7.948, "alpha": 119.82, "beta": 90.47, "gamma": 119.49}, "sites": [["Rb", "1a", 0, 0, 0], ["Rb", "1a", 0.3468, 0.5012, 0.8626], ["Pa", "1a", 0.5552, 0.6275, 0.4341], ["Np", "1a", 0.0528, 0.6236, 0.4337], ["Np", "1a", 0.5516, 0.1235, 0.934], ["Np", "1a", 0.553, 0.1253, 0.434], ["O", "1a", 0.2185, 0.8427, 0.3657], ["O", "1a", 0.2357, 0.4923, 0.3668], ["O", "1a", 0.2511, 0.8891, 0.7543], ["O", "1a", 0.4787, 0.3739, 0.1206], ["O", "1a", 0.4819, 0.9972, 0.1068], ["O", "1a", 0.4894, 0.3574, 0.5059], ["O", "1a", 0.6093, 0.8871, 0.3555], ["O", "1a", 0.6114, 0.2437, 0.7582], ["O", "1a", 0.6107, 0.8591, 0.7482], ["O", "1a", 0.8506, 0.3512, 0.1154], ["O", "1a", 0.871, 0.7548, 0.5086], ["O", "1a", 0.8885, 0.4056, 0.5035]], "relaxed_in": "r²SCAN", "starting_structure": "a calculated one from the Alexandria database"}, "ground_state": {"method": "r²SCAN", "program": "dft", "energy_above_hull_meV_per_atom": 53, "magnetic_order": "ferrimagnetic"}, "notes_on_the_results": {"notes": ["Electrons, whose edge lies at the zone-boundary point k = (0.5, −0.5, 0): 2.22 mₑ along [111], 60 at 15° from [1−1−1] and 260 at 4° from [11−1], with a harmonic mean of 6.38. Their density-of-states mass, that of one band with both spins which would hold as many carriers as all their valleys do, is 8.86 mₑ. At the edge's own wavevector, the next band of its spin lies 0.04 eV higher. Among the states within 0.1 eV of the edge, that vertical distance falls to about 0.03 eV. The other spin's edge lies about 0.04 eV higher.", "Holes, whose edge lies at the zone-boundary point k = (0, 0.5, −0.5): 6.70 mₑ at 3° from [110], 28.4 at 15° from the normal to the ab plane and 240 at 15° from [1−10], with a harmonic mean of 15.9. Their density-of-states mass, that of one band with both spins which would hold as many carriers as all their valleys do, is 7.06 mₑ. At the edge's own wavevector, the next band of its spin lies 0.41 eV lower. Among the states within 0.1 eV of the edge, that vertical distance falls to about 0.29 eV. The other spin's edge lies about 0.75 eV lower.", "The gap of these bands, 1.14 eV, is well under HSE06's, 3.15, so their edges may be other states than the real ones, or have other shapes.", "The remaining notes are on the crystal's structure and ground state.", "The crystal's relaxation began in space group R-3m with 18 atoms in the primitive cell, and didn't keep that symmetry.", "Against the structure on which the magnetic orders were first compared, the lowest one's relaxation strains the crystal by up to 1.8% and shifts atoms by up to 1.20 Å."], "on_the_method": {"known_error": "We have no test on magnets or on bands as narrow as its electrons' and holes', whose masses depend strongly on the functional, and whose real carriers often hop as small polarons."}}, "run_times": {"this_property": ["r²SCAN single point with band energies, 4 runs (18 atoms, 5×5×5 k-mesh, spin-polarised): from 5.3 min (bands at 106 k-points) to 8.2 min (bands at 295 k-points) on 16 vCPUs (Intel Xeon), summing to 28 min.", "BoltzTraP2, band interpolation and Boltzmann transport (18 atoms, 14 bands, 361 irreducible k-points): 5 s on 4 vCPUs (AMD EPYC).", "Together these used 7.6 vCPU-hours."]}}